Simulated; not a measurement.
{"formula": "Tl2SrNb6Cl18", "space_group": "R-3", "property": "electric field gradients and quadrupole couplings", "method": {"name": "r²SCAN", "program": "dft", "known_error": "In our tests on 74 crystals, 83 quadrupole couplings of various elements lay typically 10% from the measured ones, and within 25% four times in five, though small ones can be far off."}, "notes": ["The gradients are for atoms at rest. Vzz is the tensor's principal value of largest size. A coupling is the size of eQVzz/h, for the isotope's tabulated quadrupole moment Q (Stone, IAEA, INDC(NDS)-0833, 2021). A site's number counts its element's sites in the structure's order.", "Spin–orbit coupling is left out, which can move the gradients at and beside Tl. In our tests it moved some heavy elements' by next to nothing, and Bi's in Bi₂Se₃ by over half.", "We haven't compared a gradient at Tl with measurement, so the known error doesn't cover it."], "values": {"sites": {"Tl": {"Vzz_1e21_V_per_m2": 4.19, "asymmetry": 0.0}, "Sr": {"Vzz_1e21_V_per_m2": 0.087, "asymmetry": 0.0, "isotope": "87Sr", "quadrupole_coupling_size_MHz": 0.643, "highest_NQR_line_MHz": 0.107}, "Nb": {"Vzz_1e21_V_per_m2": -7.86, "asymmetry": 0.04, "isotope": "93Nb", "quadrupole_coupling_size_MHz": 60.8, "highest_NQR_line_MHz": 10.1}, "Cl1": {"Vzz_1e21_V_per_m2": -7.31, "asymmetry": 0.77, "Vzz_axis": "at 88° to its shortest bond (to Nb)", "isotope": "35Cl", "quadrupole_coupling_size_MHz": 14.4, "highest_NQR_line_MHz": 7.91}, "Cl2": {"Vzz_1e21_V_per_m2": 9.6, "asymmetry": 0.59, "Vzz_axis": "towards a neighbouring Nb", "isotope": "35Cl", "quadrupole_coupling_size_MHz": 19.0, "highest_NQR_line_MHz": 10.0}, "Cl3": {"Vzz_1e21_V_per_m2": -8.44, "asymmetry": 0.64, "Vzz_axis": "at 86° to its shortest bond (to Nb)", "isotope": "35Cl", "quadrupole_coupling_size_MHz": 16.7, "highest_NQR_line_MHz": 8.89}}}, "structure": {"cell": {"a": 9.402, "c": 26.161}, "sites": [["Tl", "6c", 0, 0, 0.2783], ["Sr", "3a", 0, 0, 0], ["Nb", "18f", 0.0292, 0.1924, 0.5455], ["Cl", "18f", 0.0344, 0.2255, 0.392], ["Cl", "18f", 0.0417, 0.2749, 0.937], ["Cl", "18f", 0.0724, 0.2484, 0.1666]], "relaxed_in": "r²SCAN", "starting_structure": "a guess, made by putting other elements into another crystal's structure, and relaxing or resizing it with learned potentials"}, "ground_state": {"method": "r²SCAN", "program": "dft", "energy_above_hull_meV_per_atom": 0, "magnetic_order": "none"}, "notes_on_the_results": {"notes": ["By Löwdin's projections, Cl1's p orbital along the axis of Vzz holds 1.85 electrons, and the two across it 1.72 each on average; Cl2's p orbital along the axis of Vzz holds 1.74 electrons, and the two across it 1.89 each on average; Cl3's p orbital along the axis of Vzz holds 1.86 electrons, and the two across it 1.72 each on average. These counts move charge from anions to cations, so they compare only between sites with like neighbours, and to about 0.03 electron. In our tests an imbalance of under 0.2 electron followed the gradient poorly.", "The remaining notes are on the crystal's structure and ground state.", "At its size, the gap in r²SCAN is typically 20 to 40% too narrow, by our tests, and can be under half the real one."]}, "run_times": {"this_property": ["r²SCAN single point with electric field gradients (27 atoms, 4×4×4 k-mesh): 15 s on 16 vCPUs (Intel Xeon).", "r²SCAN single point (27 atoms, 4×4×4 k-mesh): 19 s on 16 vCPUs (Intel Xeon).", "Together these used 9.1 vCPU-minutes."]}}